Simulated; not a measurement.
{"formula": "Sr5In2Sn", "space_group": "I4/mcm", "property": "a calculation that gave no result", "of": {"calculation": "the spins' linear response", "settings": {"transition": "Curie", "functional": "r2SCAN"}}, "method": {"name": "the spins' linear response, for the crystal as relaxed in r²SCAN", "program": "dft"}, "caution": "The crystal's structure or ground state is in some doubt; see the notes after the results.", "structure": {"cell": {"a": 8.726, "c": 16.307}, "sites": [["Sr", "4c", 0, 0, 0], ["Sr", "16l", 0.1785, 0.6785, 0.1442], ["In", "8h", 0.386, 0.886, 0], ["Sn", "4a", 0, 0, 0.25]], "relaxed_in": "r²SCAN", "starting_structure": "a calculated one from the Alexandria database"}, "ground_state": {"method": "r²SCAN", "program": "dft", "energy_above_hull_meV_per_atom": 37, "magnetic_order": "ferromagnetic", "kind_of_order_is_decided_in_this_method": false}, "notes_on_the_results": {"notes": ["The calculation in r²SCAN gave no ordering temperature. The response couldn't be completed, as happens where a moment dies on the finer mesh or the state is unstable, so there are no values.", "The remaining notes are on the crystal's structure and ground state.", "The magnetic order is undecided, since a rougher run with opposed spins, which are slight within the atomic spheres, ended near or below parallel spins and wasn't followed up. DFT often gives a metal weak moments that the real one lacks, so this one's may not be real."]}, "run_times": {"this_calculation": ["r²SCAN single point (16 atoms, 3×3×3 k-mesh, spin-polarised, light settings): 20 s on 4 vCPUs (AMD EPYC).", "r²SCAN single point with exchange couplings, stopped by an error (16 atoms, 147 k-points, spin-polarised): 4.7 min on 16 vCPUs (AMD EPYC).", "Together these used 76 vCPU-minutes."]}}